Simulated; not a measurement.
{"formula": "NbMoRhPt", "space_group": "Pmmm", "property": "relaxed structure and formation energy", "method": {"name": "r²SCAN", "program": "dft", "known_error": "On alloys and other crystals with few anions or none in our tests, it missed measured formation enthalpies by 0.05 eV per atom and volumes by 1.5% on average. Its competing phases and elements may have used any of our builds. Put on one zero, their energies agreed within 0.13 meV per atom in nine of ten, but about one magnetic run in fifty ended in another state."}, "notes": ["A learned potential took the relaxation's first steps, and DFT finished it. No distortion of lower symmetry was looked for, except any that an order of spins or orbitals brings, so the crystal may be unstable against one.", "The values with spin–orbit coupling rest on a further run, with no atom moved. All the others leave it out.", "The hull is built from a list of measured and predicted phases of these elements, in the same method. Most of those were relaxed by a learned potential and then loosely by DFT, which in a few left the potential's cell as it was.", "In our tests the cohesive energies of 22 transition metals missed by 0.4 eV per atom on average, and a compound carries its elements' errors in proportion.", "The states at the Fermi level are averaged over about 0.1 eV.", "The formation energy is relative to bcc Nb, bcc Mo, fcc Rh and fcc Pt.", "Our list of phases has no other structure of this formula, so none was compared."], "values": {"formation_energy_eV_per_atom": -0.47, "energy_above_hull_meV_per_atom": 35, "cohesive_energy_eV_per_atom": 6.27, "band_gap_eV": 0.0, "states_at_fermi_level_per_eV_per_atom": 0.48, "unenhanced_sommerfeld_coefficient_mJ_per_K2_per_mol_of_atoms": 1.13, "density_g_per_cm3": 13.2, "volume_Å3_per_atom": 15.31, "magnetic_order": "none", "formation_energy_with_spin_orbit_eV_per_atom": -0.469, "band_gap_with_spin_orbit_eV": 0.0, "states_at_fermi_level_with_spin_orbit_per_eV_per_atom": 0.48, "dimensions_of_bonding": 3, "is_polar": false, "nearest_neighbours_Å": {"Nb–Mo": 2.77, "Rh–Pt": 2.77}, "neighbours": {"Nb": "4 Mo at 2.77 Å, 4 Rh at 2.80 Å and 4 Pt at 2.80 Å [cuboctahedron]", "Mo": "4 Nb at 2.77 Å, 4 Pt at 2.80 Å and 4 Rh at 2.80 Å [cuboctahedron]", "Rh": "4 Pt at 2.77 Å, 4 Nb at 2.80 Å and 4 Mo at 2.80 Å [cuboctahedron]", "Pt": "4 Rh at 2.77 Å, 4 Mo at 2.80 Å and 4 Nb at 2.80 Å [cuboctahedron]"}, "shortest_distances_of_other_pairs_Å": {"Nb–Nb": 3.91, "Mo–Mo": 3.91, "Rh–Rh": 3.91, "Pt–Pt": 3.91}, "lowest_mixture_of_other_formulas": [{"formula": "NbRh3", "space_group": "P6_3/mmc", "share_of_atoms": 0.333, "formation_energy_eV_per_atom": -0.582, "structure_is_from": "the Materials Project"}, {"formula": "NbPt2", "space_group": "Immm", "share_of_atoms": 0.25, "formation_energy_eV_per_atom": -0.77, "structure_is_from": "the Materials Project"}, {"formula": "Mo", "share_of_atoms": 0.25}, {"formula": "NbPt", "space_group": "P4/mmm", "share_of_atoms": 0.167, "formation_energy_eV_per_atom": -0.71, "structure_is_by_analogy": true}], "energy_above_that_mixture_meV_per_atom": 35}, "structure": {"cell": {"a": 3.906, "b": 3.919, "c": 3.999}, "sites": [["Nb", "1a", 0, 0, 0], ["Mo", "1f", 0.5, 0.5, 0], ["Rh", "1d", 0.5, 0, 0.5], ["Pt", "1g", 0, 0.5, 0.5]], "relaxed_in": "r²SCAN", "before_relaxation": {"source": "a calculated one from the Alexandria database", "space_group": "Pmmm", "cell": {"a": 3.936, "b": 3.95, "c": 4.027}, "sites": [["Nb", "1a", 0, 0, 0], ["Mo", "1f", 0.5, 0.5, 0], ["Rh", "1d", 0.5, 0, 0.5], ["Pt", "1g", 0, 0.5, 0.5]]}}, "notes_on_the_results": {"notes": ["No lower state came from starting with parallel or opposed spins."]}, "run_times": {"relaxation_and_ground_state": ["The learned potential PET-MAD, first guess at the structure, which DFT may not use (4 atoms): 17 s on 4 vCPUs (AMD EPYC).", "r²SCAN single point, 18 runs: from 7 s (4 atoms, 500 k-points, light settings) to 33 s (8 atoms, 7×7×7 k-mesh, spin-polarised, light settings) on 4 vCPUs (AMD EPYC), summing to 3.6 min.", "r²SCAN relaxation (4 atoms, 588 k-points, 5 steps): 13 s on 4 vCPUs (AMD EPYC).", "r²SCAN relaxation (4 atoms, 3,456 k-points, 5 steps): 16 s on 16 vCPUs (AMD EPYC).", "r²SCAN single point with band energies (4 atoms, 686 k-points, bands at 530 k-points): 13 s on 4 vCPUs (AMD EPYC).", "r²SCAN single point with density of states (4 atoms, 2,304 k-points): 23 s on 4 vCPUs (AMD EPYC).", "r²SCAN+SOC single point with density of states (4 atoms, 2,304 k-points): 21 s on 16 vCPUs (AMD EPYC).", "Together these used 29 vCPU-minutes."]}}